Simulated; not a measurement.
{"formula": "MgGaAlO4", "space_group": "P4_122", "property": "effective masses", "method": {"name": "r²SCAN without spin–orbit coupling or phonons, as the bare bands' conductivity masses, averaged over each edge's carriers at 300 K", "program": "The DFT code and BoltzTraP2 26.3.1", "known_error": "In our tests against HSE06 with spin–orbit coupling, r²SCAN's mean masses were 8% off for the electrons of 12 semiconductors and 13% off for the holes of nine, which were mostly too light."}, "notes": ["A carrier's mass is the harmonic mean over directions.", "The distance to the next band is the least at one k-point, among the states within 0.1 eV of the edge.", "The remaining notes are on the crystal's structure and ground state.", "The gap in r²SCAN is typically 20 to 30% too narrow, by our tests."], "caution": "The crystal's structure or ground state is in some doubt; see the notes after the results.", "structure": {"cell": {"a": 5.774, "c": 8.158}, "sites": [["Mg", "4a", 0, 0.2442, 0], ["Ga", "4b", 0.5, 0.2418, 0], ["Al", "4c", 0.2535, 0.2535, 0.375], ["O", "8d", 0.0036, 0.2579, 0.7477], ["O", "8d", 0.2579, 0.4927, 0.9932]], "relaxed_in": "r²SCAN", "starting_structure": "a calculated one from the Open Quantum Materials Database"}, "values": {"electron_mass_mₑ": 0.36, "electron_density_of_states_mass_mₑ": 0.35, "effective_density_of_conduction_states_at_300_K_per_cm3": 5.3e+18, "conduction_bottom_at": "Γ", "distance_to_the_next_conduction_band_eV": 1.89, "hole_mass_mₑ": 2.9, "hole_masses_by_direction_mₑ": {"in the ab plane": 2.3, "along c": 5.4}, "hole_density_of_states_mass_mₑ": 7.1, "effective_density_of_valence_states_at_300_K_per_cm3": 4.8e+20, "valence_top_at": "X", "distance_to_the_next_valence_band_eV": 0.0}, "ground_state": {"method": "r²SCAN", "program": "dft", "energy_above_hull_meV_per_atom": 55, "magnetic_order": "none"}, "notes_on_the_results": {"notes": ["The remaining notes are on the crystal's structure and ground state.", "The crystal lies 55 meV per atom above another structure of this formula, one from OQMD in space group P4_122 too but with its atoms arranged differently."]}, "run_times": {"this_property": ["r²SCAN single point with band energies, 5 runs (28 atoms, 36 k-points): from 9 s (bands at 30 k-points) to 57 s (bands at 320 k-points) on 16 vCPUs, summing to 2.9 min.", "BoltzTraP2, band interpolation and Boltzmann transport (28 atoms, 11 bands, 459 irreducible k-points): 7 s on 4 vCPUs (AMD EPYC).", "Together these used 46 vCPU-minutes."]}}